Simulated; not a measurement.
{"material": "amorphous Si₆₀Zn₄₀ oxide", "family": "silicate glasses and oxynitrides", "design": {"base": "Zn", "second": "Si", "second_percent": 60, "third": null, "third_percent": 0, "fourth": null, "fourth_percent": 0, "nitrogen": 0}, "nominal_atomic_percent": {"O": 61.54, "Si": 23.08, "Zn": 15.38}, "method": "The learned potential PET-MAD-S 1.6 cooled 6 melts of about 100 atoms (starting temperature 3700 to 4300 K) at 81 to 94 K/ps, with its pressure corrected to DFT's, to 45% of their starting temperature, and then to 300 K in a few ps. r²SCAN+rVV10 then relaxed each glass's atoms and volume at 0 K. Springs kept the hot anions from pairing. So fast a quench leaves more disorder than a real glass has, and the composition may really crystallise or unmix. VASP then calculated the cells in r²SCAN+rVV10 at one k-point, without spin. A cell counts as relaxed if no force is over 0.15 eV/Å. A learned potential proposes how the ions follow a strain or a field, and directions in which it slides are pinned. That can leave one cell's modulus a fifth too high. The moduli are Voigt's averages, an upper bound. Neighbours are counted within 1.32 times the cation's usual distance to its three nearest anions, and their means are over the cations. The mean bond length averages each kind of bond's median. The formation energy is from the elements' crystals and molecules, whose runs had their own cutoff and k-meshes, with no correction. The electrons' responses are plain r²SCAN's. The spectrum is of independent electrons on a finer mesh, with the empty bands raised by HSE06's shift. Tauc's line is fitted where α is 30,000 to 200,000 per cm, and no gap is given where it ends well below the cells' lowest transitions. The index is at 633 nm, from ε∞ in a finite field, with that spectrum's dispersion.", "check_against_measurements": {"summary": "Against measurements on dense films and bulk glasses of oxides and oxynitrides, this method's mean error, and its root-mean-square error in a change, were: density 1% low and 5% (45 cases); Young's modulus 18% low and 21% (29 cases); index 1% high and 3% (34 cases); dielectric constant κ 3% low and 37% (76 cases); Tauc gap 13% low and 23% (31 cases, and 1 with no value). Over amorphous materials of all sorts, they were 1% high and 2% for 50 bond lengths, and 1% high and 13% for 53 coordination numbers. No formation energy or thermal conductivity was compared.", "properties": {"density": {"bar": "met", "least_change_taken_as_resolved": "12%"}, "Young's modulus": {"bar": "missed, with an error in a change of 21% (23% among films), against a bar of 11% and 64% for predicting no change", "least_change_taken_as_resolved": "26%"}, "refractive index": {"bar": "missed, with an error in a change of 4.1% among films, against a bar of 3.5% and 19% for predicting no change", "least_change_taken_as_resolved": "7%"}, "dielectric constant κ": {"bar": "missed, with an error in a change of 37% (45% among films), against a bar of 15% and 90% for predicting no change", "least_change_taken_as_resolved": "57%"}, "Tauc gap": {"bar": "missed, with an error in a change of 23%, against a bar of 9% and 39% for predicting no change", "least_change_taken_as_resolved": "26%"}, "mean bond length": {"bar": "missed, with an error in a change of 2.7% among films, against a bar of 2% and 22% for predicting no change", "least_change_taken_as_resolved": "4%"}, "mean coordination number": {"bar": "missed, with an error in a change of 13% (15% among films), against a bar of 10% and 69% for predicting no change", "least_change_taken_as_resolved": "17%"}}}, "density_g_per_cm3": {"mean": 3.231, "standard_error": 0.05, "cells": 6}, "youngs_modulus_gpa": {"mean": 67.731, "standard_error": 3.124, "cells": 6}, "refractive_index": {"mean": 1.594, "standard_error": 0.009, "cells": 4}, "static_dielectric_constant": {"mean": 6.326, "standard_error": 0.271, "cells": 4}, "mean_coordination": {"mean": 4.035, "standard_error": 0.009, "cells": 6}, "mean_bond_length_angstrom": {"mean": 1.768, "standard_error": 0.002, "cells": 6}, "formation_energy_ev_per_atom": {"mean": -2.518, "standard_error": 0.006, "cells": 6}, "reuss_lower_bound_on_youngs_modulus_gpa": 60.071, "neighbours": {"O": {"Si": {"number": 1.5, "median_distance_angstrom": 1.624}, "Zn": {"number": 1.022, "median_distance_angstrom": 1.981}}, "Si": {"O": {"number": 4.0, "median_distance_angstrom": 1.624}}, "Zn": {"O": {"number": 4.087, "median_distance_angstrom": 1.981}}}, "notes_on_the_results": {"remarks": ["HSE06's highest filled and lowest empty levels at Γ, which may be a defect's, lie 4.80, 4.58, 4.26, 4.96 eV apart in the cells. It puts the six levels on each side of the gap 1.32 eV further apart, on average, than r²SCAN does.", "No Tauc gap is given, since the fitted line ends below the cells' lowest transitions.", "The cells' own indices are 1.591, 1.595, 1.573, 1.615, and those cells' mean density is 3.167 g/cm³."]}, "run_times": ["melt and quench on the learned potential PET-MAD-S 1.6 (with VASP's single points, to correct its pressure), 6 runs (99 to 101 atoms): 1,530 to 3,517 s each on 16 vCPUs (AMD EPYC, Intel Xeon).", "r²SCAN+rVV10 relaxation in VASP, 6 runs (99 to 101 atoms): 817 to 1,442 s each on 16 vCPUs (AMD EPYC, Intel Xeon).", "r²SCAN response to a field in VASP, 4 runs (99 to 101 atoms): 726 to 1,351 s each on 16 vCPUs (AMD EPYC, Intel Xeon).", "r²SCAN+rVV10 force constants in VASP, 4 runs (99 to 101 atoms): 968 to 1,471 s each on 16 vCPUs (AMD EPYC, Intel Xeon).", "r²SCAN+rVV10 elastic constants in VASP, 6 runs (99 to 101 atoms): 1,432 to 2,009 s each on 16 vCPUs (AMD EPYC, Intel Xeon).", "HSE06 levels in VASP, 4 runs (99 to 101 atoms): 157 to 214 s each on 16 vCPUs (AMD EPYC, Intel Xeon).", "r²SCAN optical spectrum in VASP, 4 runs (99 to 101 atoms): 769 to 1,640 s each on 16 vCPUs (AMD EPYC, Intel Xeon)."]}